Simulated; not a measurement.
{"formula": "Ba4SrBr10", "space_group": "I4/m", "property": "electric field gradients and quadrupole couplings", "method": {"name": "r²SCAN+rVV10", "program": "dft", "known_error": "In our tests on 74 crystals, 83 quadrupole couplings of various elements lay typically 10% from the measured ones, and within 25% four times in five, though small ones can be far off."}, "notes": ["The gradients are for atoms at rest. Vzz is the tensor's principal value of largest size. A coupling is the size of eQVzz/h, for the isotope's tabulated quadrupole moment Q (Stone, IAEA, INDC(NDS)-0833, 2021). A site's number counts its element's sites in the structure's order.", "The remaining notes are on the crystal's structure and ground state.", "The gap of a halide in r²SCAN+rVV10 is typically 25 to 35% too narrow, by our tests."], "caution": "Some of these results are doubtful; see the notes after them.", "structure": {"cell": {"a": 12.019, "c": 7.606}, "sites": [["Ba", "8h", 0.2015, 0.3997, 0], ["Sr", "2a", 0, 0, 0], ["Br", "4d", 0, 0.5, 0.25], ["Br", "16i", 0.0982, 0.1957, 0.2443]], "relaxed_in": "r²SCAN+rVV10", "starting_structure": "a calculated one from the Alexandria database"}, "values": {"sites": {"Ba": {"Vzz_1e21_V_per_m2": 0.51, "asymmetry": 0.84, "isotope": "137Ba", "quadrupole_coupling_size_MHz": 2.89, "highest_NQR_line_MHz": 1.61}, "Sr": {"Vzz_1e21_V_per_m2": 0.01, "asymmetry": 0.0, "isotope": "87Sr", "quadrupole_coupling_size_MHz": 0.073, "highest_NQR_line_MHz": 0.012}, "Br1": {"Vzz_1e21_V_per_m2": -0.41, "asymmetry": 0.0, "Vzz_axis": "along c", "isotope": "79Br", "quadrupole_coupling_size_MHz": 3.06, "highest_NQR_line_MHz": 1.53}, "Br2": {"Vzz_1e21_V_per_m2": 1.74, "asymmetry": 0.2, "Vzz_axis": "towards a neighbouring Sr", "isotope": "79Br", "quadrupole_coupling_size_MHz": 13.0, "highest_NQR_line_MHz": 6.55}}}, "ground_state": {"method": "r²SCAN+rVV10", "program": "dft", "energy_above_hull_meV_per_atom": 28, "magnetic_order": "none"}, "notes_on_the_results": {"notes": ["By Löwdin's projections, Br1's p orbital along the axis of Vzz holds 1.82 electrons, and the two across it 1.82 each on average; Br2's p orbital along the axis of Vzz holds 1.82 electrons, and the two across it 1.82 each on average. These counts move charge from anions to cations, so they compare only between sites with like neighbours, and to about 0.03 electron. In our tests an imbalance of under 0.2 electron followed the gradient poorly.", "Where the asymmetry is near 1, Vzz's sign and axis say little."]}, "run_times": {"this_property": ["r²SCAN+rVV10 single point with electric field gradients (15 atoms, 81 k-points): 14 s on 16 vCPUs (Intel Xeon).", "r²SCAN+rVV10 single point (15 atoms, 81 k-points): 21 s on 16 vCPUs (Intel Xeon).", "Together these used 9.3 vCPU-minutes."]}}